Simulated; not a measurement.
{"formula": "Rb4CdBr6", "space_group": "R-3c", "property": "spin–orbit splittings at the band edges", "method": {"name": "r²SCAN with spin–orbit coupling", "program": "dft", "known_error": "In our tests on 11 semiconductors with no atom heavier than tellurium, r²SCAN's split-off energies were typically 5% under the measured ones (in Carrier and Wei, arXiv:cond-mat/0403409), while its gaps are usually too narrow, and its spin splittings have had only one test against measurement (Sakano et al., arXiv:1205.3005)."}, "notes": ["The bands, and so the gap, were made self-consistent with spin–orbit coupling, with no atom moved.", "The crystal has an inversion, which with time reversal keeps every level twofold, so no band's spins are split.", "Coordinates of k are in the reciprocal axes of the conventional cell.", "The remaining notes are on the crystal's structure and ground state.", "The gap of a halide in r²SCAN+rVV10 is typically 25 to 35% too narrow, by our tests."], "structure": {"cell": {"a": 12.919, "c": 16.189}, "sites": [["Rb", "6a", 0, 0, 0.25], ["Rb", "18e", 0.3773, 0, 0.25], ["Cd", "6b", 0, 0, 0], ["Br", "36f", 0.0304, 0.1908, 0.4]], "relaxed_in": "r²SCAN+rVV10", "starting_structure": "a measured one from the Crystallography Open Database"}, "values": {"r²SCAN_gap_without_the_coupling_eV": 3.92, "r²SCAN_gap_with_the_coupling_eV": 3.84, "valence_top_at": "near k = (0, 0, 0.88)", "conduction_bottom_at": "Γ", "valence_spin_splitting_meV": 0, "valence_spin_splitting_coefficient_α_eV_Å": 0, "conduction_spin_splitting_meV": 0, "conduction_spin_splitting_coefficient_α_eV_Å": 0}, "ground_state": {"method": "r²SCAN+rVV10", "program": "dft", "energy_above_hull_meV_per_atom": 0, "magnetic_order": "none"}, "notes_on_the_results": {"notes": ["Without the coupling, the valence edge at the zone-boundary point k = (0, 0.5, 1) has three levels within 91 meV. With it, the second pair of levels there lies 36 meV lower than the first, and the third 108 meV lower. The closest fit to one threefold level has a split-off energy of 60 meV. That doesn't count as a value, since without the coupling another level lies only 79 meV beyond them, and may be among those pairs.", "Without the coupling, the conduction edge isn't a threefold level that lies clear of the other bands, so it gets no split-off energy."]}, "run_times": {"this_property": ["r²SCAN single point, 2 runs (22 atoms): 21 s (3×3×3 k-mesh) and 25 s (54 k-points) on 4 vCPUs (AMD EPYC).", "r²SCAN single point with band energies, 2 runs (22 atoms, 3×3×3 k-mesh): 8 s (bands at 8 k-points) and 15 s (bands at 25 k-points) on 16 vCPUs (AMD EPYC).", "r²SCAN+SOC single point with band energies (22 atoms, 3×3×3 k-mesh, with a search for the band edges over many further k-points): 22 s on 16 vCPUs (AMD EPYC).", "Together these used 15 vCPU-minutes."]}}